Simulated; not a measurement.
{"formula": "Zn2V3O8", "space_group": "P1", "property": "surface energy and band edges", "of": {"face": "(0 1 0)", "terminations": ["Zn, with 4 O at 0.78 Å and 2 V at 1.76 Å beneath it as cut", "Zn, with 4 O at 0.78 Å and V at 1.71 Å beneath it as cut"]}, "method": {"name": "r²SCAN+U (U = 1 eV on V) on a slab", "program": "dft"}, "notes": ["Those differ slightly, which adds to the error of any difference between the runs, and can by itself fail a check.", "The cut breaks 6.8 Zn–O (1.92 to 1.94 Å) bonds per nm², for the two new faces together.", "The slab's two sides differ, so its energy and stress are their means, and any pair of numbers is in the order of the terminations.", "With a U, the d or f electrons at a face may have several states, and no other was sought.", "The slab is bare and stoichiometric. A learned potential (PET-OMat) chose its cut.", "The remaining notes are on the crystal's structure and ground state.", "r²SCAN+U can choose the wrong magnetic order, or give one to a crystal that really has none.", "A U can give moments to a compound with one d electron that really has none, as it does the metal SrVO₃, and VO₂, whose ions really pair.", "With a U, an order of the d orbitals can distort a crystal far more than it really does."], "caution": "Some of these results are doubtful; see the notes after them.", "structure": {"cell": {"a": 4.987, "b": 5.876, "c": 5.894, "alpha": 60.18, "beta": 89.2, "gamma": 72.54}, "sites": [["Zn", "1a", 0, 0, 0], ["Zn", "1a", 0.2793, 0.2439, 0.3809], ["V", "1a", 0.1148, 0.644, 0.677], ["V", "1a", 0.6235, 0.6022, 0.9562], ["V", "1a", 0.6321, 0.6177, 0.4164], ["O", "1a", 0.392, 0.4197, 0.5555], ["O", "1a", 0.3928, 0.8435, 0.5782], ["O", "1a", 0.3993, 0.4041, 0.0271], ["O", "1a", 0.42, 0.8452, 0.0694], ["O", "1a", 0.8636, 0.4021, 0.2879], ["O", "1a", 0.8798, 0.8292, 0.3446], ["O", "1a", 0.8825, 0.4028, 0.7869], ["O", "1a", 0.8982, 0.8279, 0.8132]], "relaxed_in": "r²SCAN+U (U = 1 eV on V)", "starting_structure": "a calculated one from the Alexandria database", "slab": {"atoms": 130, "thickness_A": 24.0, "surface_cell": {"a": 4.99, "b": 11.79, "gamma": 90.8}}}, "values": {"mean_surface_energy_J_per_m2": null, "ionisation_energy_eV": null, "electron_affinity_eV": null}, "ground_state": {"method": "r²SCAN+U", "program": "dft", "energy_above_hull_meV_per_atom": 30, "magnetic_order": "ferrimagnetic"}, "notes_on_the_results": {"notes": ["As cut, the slab has an electric field inside, from a polar cut or from charge that passes between its sides, and it wasn't relaxed. Another termination of this face needn't have one. Such a field tilts a slab's levels, and makes its energy depend on its thickness. So its figures are unreliable, and none is given as a value.", "The remaining notes are on the crystal's structure and ground state.", "The crystal's relaxation began in space group C2/m with 13 atoms in the primitive cell, and didn't keep that symmetry.", "Against the structure on which the magnetic orders were first compared, the lowest one's relaxation strains the crystal by up to 1.6% and shifts atoms by up to 0.14 Å."], "on_the_method": {"known_error": "None applies, since it gives no value."}}, "run_times": {"this_property": ["The learned potential PET-OMat, first guess at the structure, which DFT may not use (26 atoms): 14 s on 4 vCPUs (AMD EPYC).", "The learned potential PET-OMat, screening and relaxations of candidate slabs, 7 runs: from 7 s (at most 96 atoms) to 4.7 min (at most 96 atoms, 7 faces) on 16 vCPUs, summing to 17 min.", "r²SCAN+U single point, 17 runs (spin-polarised): from 22 s (26 atoms, 48 k-points) to 24 min (156 atoms, 6 k-points, cell with vacuum) on 16 vCPUs (AMD EPYC), summing to 72 min.", "r²SCAN+U single point, 5 runs (spin-polarised, cell with vacuum): from 7.2 min (130 atoms, 8 k-points) to 2.8 h (156 atoms, 42 k-points) on 32 vCPUs, summing to 6.9 h.", "r²SCAN+U relaxation in a fixed cell, 7 runs (spin-polarised): from 59 s (26 atoms, 48 k-points, 7 steps) to 14 min (130 atoms, 12 k-points, cell with vacuum, 8 steps) on 16 vCPUs (AMD EPYC), summing to 51 min.", "r²SCAN+U single point, 3 runs (spin-polarised, cell with vacuum): from 24 min (130 atoms, 8 k-points) to 96 min (156 atoms, 6 k-points) on 32 vCPUs (AMD EPYC), summing to 2.4 h.", "r²SCAN+U single point, out of memory (156 atoms, 40 k-points, spin-polarised, cell with vacuum): 2.1 min on 32 vCPUs (Intel Xeon).", "r²SCAN+U relaxation in a fixed cell, with its SCF unconverged (78 atoms, 6 k-points, spin-polarised, cell with vacuum): 14 min on 16 vCPUs (AMD EPYC).", "r²SCAN+U relaxation in a fixed cell (78 atoms, 6 k-points, spin-polarised, cell with vacuum, 22 steps): 2.7 h on 32 vCPUs (AMD EPYC).", "r²SCAN+U single point with band energies, 2 runs (130 atoms, 15 k-points, bands at 17 k-points, spin-polarised, cell with vacuum): 10 to 11 min each on 16 vCPUs (AMD EPYC).", "r²SCAN+U single point with band energies (13 atoms, 64 k-points, bands at 1 k-point, spin-polarised): 34 s on 4 vCPUs (AMD EPYC).", "HSE06 single point with band energies (13 atoms, 64 k-points, bands at 5 k-points, spin-polarised): 87 s on 16 vCPUs (AMD EPYC).", "HSE06 single point, 2 runs (78 atoms, 6 k-points, spin-polarised, cell with vacuum): 79 min to 1.8 h each on 32 vCPUs (AMD EPYC).", "Together these used 533 vCPU-hours.", "These runs were for 6 cuts of its faces together."]}}